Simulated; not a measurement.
{"formula": "Hg2In2ZrCl6", "space_group": "C2/m", "property": "band gap", "method": {"name": "HSE06, without phonons or spin–orbit coupling, but for the values that name the coupling", "program": "dft", "known_error": "In our tests on 150 semiconductors to which it gave 1 to 4 eV, HSE06 missed the measured gap by 0.3 eV on average, and was up to about 1 eV too narrow in ionic ones."}, "notes": ["The change that spin–orbit coupling makes to the gap is from HSE06 made self-consistent with it.", "In our tests on 16 gaps under 4 eV, HSE06 with the coupling was 0.2 eV narrower than measured on average, and it can be 1 eV narrower in an ionic crystal."], "structure": {"cell": {"a": 6.536, "b": 15.617, "c": 6.69, "beta": 110.62}, "sites": [["Hg", "4g", 0, 0.3068, 0], ["In", "4h", 0, 0.3326, 0.5], ["Zr", "2c", 0, 0, 0.5], ["Cl", "4i", 0.4008, 0, 0.7033], ["Cl", "8j", 0.0487, 0.1126, 0.2639]], "relaxed_in": "r²SCAN+rVV10", "starting_structure": "a calculated one from the Alexandria database"}, "values": {"band_gap_eV": 1.38, "gap_type": "direct", "valence_top_at": "Γ", "conduction_bottom_at": "Γ", "least_direct_gap_eV": 1.38, "band_gap_with_spin_orbit_eV": 1.32, "least_direct_gap_with_spin_orbit_eV": 1.32}, "ground_state": {"method": "r²SCAN+rVV10", "program": "dft", "energy_above_hull_meV_per_atom": 69, "band_gap_eV": 1.2, "band_gap_with_spin_orbit_eV": 1.14, "magnetic_order": "none"}, "run_times": {"this_property": ["HSE06 single point with band energies (11 atoms, 60 k-points, bands at 2 k-points): 33 s on 16 vCPUs (Intel Xeon).", "HSE06 single point (11 atoms, 20 k-points): 11 s on 16 vCPUs (Intel Xeon).", "HSE06+SOC single point (11 atoms, 20 k-points): 99 s on 16 vCPUs (Intel Xeon).", "Together these used 38 vCPU-minutes."]}}